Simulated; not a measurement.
{"formula": "BaLaZn2", "space_group": "P4/mmm", "property": "electric field gradients and quadrupole couplings", "method": {"name": "r²SCAN", "program": "dft", "known_error": "In our tests on 74 crystals, none a known magnet or with a U, 83 quadrupole couplings lay typically 10% from the measured ones, but small ones can be far off, and in four salts with nearly degenerate d orbitals Fe's Mössbauer splittings were mostly 1.6 to 3 times too large."}, "notes": ["The gradients are for atoms at rest. Vzz is the tensor's principal value of largest size. A coupling is the size of eQVzz/h, for the isotope's tabulated quadrupole moment Q (Stone, IAEA, INDC(NDS)-0833, 2021).", "The gradients are those of the magnetic state, whose order, uneven filling of the orbitals or slight distortion can give a site a gradient or an asymmetry that the structure's symmetry forbids. Where it makes a site's atoms differ, the largest is given. An NQR line leaves out the hyperfine field of that order, which would split it."], "caution": "Some of these results are doubtful; see the notes after them.", "values": {"sites": {"Ba": {"Vzz_1e21_V_per_m2": -4.75, "asymmetry": 0.0, "isotope": "137Ba", "quadrupole_coupling_size_MHz": 27.1, "highest_NQR_line_MHz": 13.6}, "La": {"Vzz_1e21_V_per_m2": 7.7, "asymmetry": 0.0, "Vzz_axis": "along c", "isotope": "139La", "quadrupole_coupling_size_MHz": 38.3, "highest_NQR_line_MHz": 8.22}, "Zn": {"Vzz_1e21_V_per_m2": -1.14, "asymmetry": 0.0, "isotope": "67Zn", "quadrupole_coupling_size_MHz": 3.36, "highest_NQR_line_MHz": 1.01}}}, "structure": {"cell": {"a": 3.914, "c": 7.803}, "sites": [["Ba", "1a", 0, 0, 0], ["La", "1b", 0, 0, 0.5], ["Zn", "2h", 0.5, 0.5, 0.2936]], "relaxed_in": "r²SCAN", "starting_structure": "a calculated one from the Alexandria database"}, "ground_state": {"method": "r²SCAN", "program": "dft", "energy_above_hull_meV_per_atom": 50, "magnetic_order": "ferromagnetic", "kind_of_order_is_decided_in_this_method": false}, "notes_on_the_results": {"notes": ["At Ba and Zn, a coarser mesh of k-points may change the gradient by up to a quarter, or by 0.04 × 10²¹ V/m² where it is small.", "The remaining notes are on the crystal's structure and ground state.", "The magnetic order is undecided, since a rougher run with opposed spins, which are slight within the atomic spheres, ended near or below parallel spins and wasn't followed up. DFT often gives a metal weak moments that the real one lacks, so this one's may not be real."]}, "run_times": {"this_property": ["r²SCAN single point with electric field gradients, 2 runs (4 atoms, spin-polarised): 34 s (3,150 k-points) and 71 s (8,000 k-points) on 16 vCPUs (AMD EPYC)."]}}